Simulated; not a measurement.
{"formula": "Y2CoGa3", "space_group": "Cm", "property": "relaxed structure and formation energy", "method": {"name": "r²SCAN", "program": "dft", "known_error": "On magnetic metals in our tests, it missed measured formation enthalpies by 0.08 eV per atom and volumes by 2% on average. Its competing phases and elements may have used any of our builds. Put on one zero, their energies agreed within 0.13 meV per atom in nine of ten, but about one magnetic run in fifty ended in another state."}, "notes": ["A learned potential took the relaxation's first steps, and DFT finished it. No distortion of lower symmetry was looked for, except any that an order of spins or orbitals brings, so the crystal may be unstable against one.", "The hull is built from a list of measured and predicted phases of these elements, in the same method. Most of those were relaxed by a learned potential and then loosely by DFT, which in a few left the potential's cell as it was.", "In our tests the cohesive energies of 22 transition metals missed by 0.4 eV per atom on average, and a compound carries its elements' errors in proportion.", "The states at the Fermi level are averaged over about 0.1 eV.", "A label such as Y1 counts that element's sites, in the structure's order.", "The formation energy is relative to hcp Y (ferromagnetic in r²SCAN, unlike the real metal; the moments lower that metal by about 40 meV per Y atom), ferromagnetic fcc Co (lower in r²SCAN than its usual form) and α-Ga.", "r²SCAN puts the magnetic metals Cr, Fe and Co too low in energy beside many of their compounds, so one that has been made can seem unstable, most of all where that element is among its competing phases. In our tests, the formation energies of CoSb, Co₂P, Zr₂Co, HfCo₂, FeGe, FeSi and Cr₃Si lay about 0.1 to 0.2 eV per atom above measured ones, but those of Pt's alloys with Cr or Fe (CrPt₃, FePt, FePt₃ and Fe₃Pt) lay about as far below.", "A non-collinear magnetic order, of which none was calculated, may be lower.", "r²SCAN can give a metal moments that are too large, or that the real one lacks, and can choose the wrong order."], "structure": {"cell": {"a": 10.322, "b": 4.353, "c": 7.205, "beta": 133.75}, "sites": [["Y", "2a", 0, 0, 0], ["Y", "2a", 0.0644, 0, 0.5605], ["Co", "2a", 0.3573, 0, 0.5277], ["Ga", "2a", 0.3637, 0, 0.1677], ["Ga", "2a", 0.674, 0, 0.9421], ["Ga", "2a", 0.7052, 0, 0.4142]], "relaxed_in": "r²SCAN", "before_relaxation": {"source": "a calculated one from the Alexandria database", "space_group": "Cm", "cell": {"a": 10.342, "b": 4.263, "c": 7.088, "beta": 132.04}, "sites": [["Y", "2a", 0, 0, 0], ["Y", "2a", 0.0959, 0, 0.5972], ["Co", "2a", 0.3851, 0, 0.5934], ["Ga", "2a", 0.3795, 0, 0.21], ["Ga", "2a", 0.6934, 0, 0.9806], ["Ga", "2a", 0.7265, 0, 0.4252]]}}, "values": {"formation_energy_eV_per_atom": -0.583, "energy_above_hull_meV_per_atom": 58, "cohesive_energy_eV_per_atom": 4.16, "band_gap_eV": 0.0, "states_at_fermi_level_per_eV_per_atom": 0.44, "unenhanced_sommerfeld_coefficient_mJ_per_K2_per_mol_of_atoms": 1.04, "density_g_per_cm3": 6.33, "volume_Å3_per_atom": 19.49, "magnetic_order": "antiferromagnetic", "kind_of_order_is_decided_in_this_method": true, "net_moment_μB_per_formula_unit": 0.0, "dimensions_of_bonding": 3, "is_polar": true, "nearest_neighbours_Å": {"Co–Ga": 2.47, "Ga–Ga": 2.61, "Y–Co": 2.94}, "neighbours": {"Y1": "3 Co (1 at 2.94 and 2 at 3.40 Å), 9 Ga at 3.03 to 3.24 Å and 2 Y at 3.61 and 3.66 Å", "Y2": "3 Co (2 at 2.94 and 1 at 3.19 Å), 9 Ga at 2.99 to 3.36 Å and 2 Y at 3.61 and 3.66 Å", "Co": "4 Ga (3 at 2.47 and 1 at 2.64 Å) and 6 Y (3 at 2.94, 1 at 3.19 and 2 at 3.40 Å)", "Ga1": "3 Ga (2 at 2.61 and 1 at 2.63 Å), 1 Co at 2.64 Å and 6 Y at 2.99 to 3.24 Å", "Ga2": "1 Co at 2.47 Å, 3 Ga (2 at 2.61 and 1 at 3.19 Å) and 6 Y at 3.03 to 3.36 Å", "Ga3": "2 Co at 2.47 Å, 2 Ga at 2.63 and 3.19 Å and 6 Y at 3.05 to 3.17 Å"}, "lowest_mixture_of_other_formulas": [{"formula": "YGa2", "space_group": "P6/mmm", "share_of_atoms": 0.5, "formation_energy_eV_per_atom": -0.773, "structure_is_from": "the Materials Project"}, {"formula": "YGa", "space_group": "Cmcm", "share_of_atoms": 0.333, "formation_energy_eV_per_atom": -0.764, "structure_is_from": "the Materials Project"}, {"formula": "Co", "share_of_atoms": 0.167}], "energy_above_that_mixture_meV_per_atom": 58}, "notes_on_the_results": {"notes": ["Another structure of this formula, one built by analogy with a form of Er₂CoGa₃, in space group P6_3/mmc, lies 37 meV per atom below the crystal. That structure has a formation energy of −0.620 eV per atom and 19.4 Å³ per atom, and is listed with 24 atoms in its primitive cell. On its own mesh of k-points, that structure's gap is zero in r²SCAN."]}, "run_times": {"relaxation_and_ground_state": ["The learned potential PET-OMat, first guess at the structure, which DFT may not use (6 atoms): 7 s on 4 vCPUs (Intel Xeon).", "r²SCAN single point, 3 runs (6 atoms): from 10 s (96 k-points, spin-polarised) to 22 s (384 k-points, spin-polarised, light settings) on 4 vCPUs (AMD EPYC), summing to 42 s.", "r²SCAN single point, 11 runs (spin-polarised): from 11 s (12 atoms, 192 k-points, light settings) to 88 s (24 atoms, 120 k-points, light settings) on 16 vCPUs (AMD EPYC), summing to 5.3 min.", "r²SCAN relaxation, 2 runs (spin-polarised): 51 s (6 atoms, 360 k-points, 10 steps) and 58 s (12 atoms, 245 k-points, 6 steps) on 16 vCPUs.", "r²SCAN single point with band energies (12 atoms, 384 k-points, bands at 589 k-points, spin-polarised): 3.5 min on 16 vCPUs (Intel Xeon).", "Together these used 2.9 vCPU-hours."]}}